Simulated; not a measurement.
{"formula": "LaTeF", "space_group": "P4/nmm", "property": "refractive index and optical absorption", "method": {"name": "r²SCAN with spin–orbit coupling, by independent particles, with the shift that would give HSE06's gap without the coupling, and without excitons, local fields or phonons", "program": "dft", "known_error": "In our tests it missed 15 measured gaps of compounds of Tl, Pb or Bi by 0.4 eV on average, mostly too low, and eight refractive indices were 4% too high."}, "notes": ["Each transition is smeared by 0.1 eV, which limits how well an onset is placed.", "r²SCAN misplaces the f levels of La, so the transitions from or to them are unreliable.", "The onsets share the error of HSE06's gap. In our tests on 150 semiconductors to which it gave 1 to 4 eV, HSE06 missed the measured gap by 0.3 eV on average, and was up to about 1 eV too narrow in ionic ones.", "The remaining notes are on the crystal's structure and ground state.", "With spin–orbit coupling a gap in r²SCAN is usually too narrow, so it needn't be nearer the real one than the gap without."], "caution": "Some of these results are doubtful; see the notes after them.", "values": {"refractive_index_at_long_wavelengths": 2.75, "electronic_permittivity": 7.55, "refractive_index_at_589_nm": 3.09, "refractive_index_at_589_nm_by_polarisation": {"across c": 3.18, "along c": 2.91}, "birefringence_at_long_wavelengths": 0.208, "birefringence_at_589_nm": 0.272, "abbe_number": null, "onset_of_direct_absorption_at_1_per_μm_eV": 1.58, "onset_above_band_gap_eV": 0.51, "onset_of_direct_absorption_at_10_per_μm_eV": 2.64, "direct_absorption_at_589_nm_per_μm": 4.0, "efficiency_of_an_ideal_solar_cell_0.5_μm_thick_by_direct_absorption_percent": 20.4}, "structure": {"origin_choice": 2, "cell": {"a": 4.328, "c": 7.596}, "sites": [["La", "2c", 0.25, 0.25, 0.1965], ["Te", "2c", 0.25, 0.25, 0.6488], ["F", "2a", 0.75, 0.25, 0]], "relaxed_in": "r²SCAN", "starting_structure": "a guess, made by putting other elements into another crystal's structure, and relaxing or resizing it with learned potentials"}, "ground_state": {"method": "r²SCAN", "program": "dft", "energy_above_hull_meV_per_atom": 49, "magnetic_order": "none"}, "notes_on_the_results": {"notes": ["Every transition is moved up by 0.25 eV, which without the coupling would make the least direct gap 1.33 eV, as in HSE06. The coupling narrows r²SCAN's least direct gap by 0.26 eV, to 0.82 eV, which the shift makes 1.06 eV. It narrows r²SCAN's band gap by 0.26 eV, and the same change turns the 1.33 eV in HSE06 into 1.06 eV.", "Direct absorption that is under 1 per μm, but can still matter in a thick piece, begins at the least direct gap of 1.06 eV.", "Some polarisation reaches 1 per μm at 1.49 eV, and at 2.35 eV all of them do, a spread of 0.86 eV. By axis, it is first reached at 1.49 eV across c and 2.35 eV along c.", "Up to 8 eV, the mean ε₂, smoothed by 0.1 eV, has a peak of 12 at 5.1 eV.", "Light of 589 nm lies above the direct gap, so the index there is the real part of a complex one, which we haven't tested and which can change fast with the wavelength. The mean index rises by 0.2508 from 656 to 486 nm, for an Abbe number of 8.3, which doesn't count, since the crystal absorbs at or near those wavelengths.", "Sunlight (AM1.5G) offers 45.0 mA/cm² above the band gap of 1.06 eV, of which a film 500 nm thick on a mirror, with no reflection at its front, absorbs 29.1. With only the radiative loss of a perfect absorber with that gap, a film's efficiency would be 20.4%.", "Without the coupling, by the same functional and shift, absorption would reach 1 per μm at 1.72 eV, which is 0.39 eV above its band gap of 1.33 eV; the spread between polarisations would be 0.93 eV; at 589 nm the absorption would be 3.2 per μm and the index 3.13; a film's efficiency would be 22.2%.", "The remaining notes are on the crystal's structure and ground state.", "The crystal lies 49 meV per atom above another structure of this formula, one from OQMD in space group P-6m2.", "At its size, the gap in r²SCAN is typically 20 to 40% too narrow, by our tests, and can be under half the real one."]}, "run_times": {"this_property": ["r²SCAN single point (6 atoms, 64 k-points): 4 s on 4 vCPUs (Intel Xeon).", "HSE06 single point with band energies (6 atoms, 128 k-points, bands at 1 k-point): 10 s on 16 vCPUs (Intel Xeon).", "r²SCAN+SOC single point with band energies (6 atoms, 64 k-points, with a search for the band edges over many further k-points): 4 s on 16 vCPUs (AMD EPYC).", "r²SCAN+SOC single point with independent-particle optics (6 atoms, 405 k-points, 25,920-point k-mesh for the optics, 170 bands): 11 min on 16 vCPUs (Intel Xeon).", "r²SCAN single point with independent-particle optics (6 atoms, 405 k-points, 25,920-point k-mesh for the optics, 85 bands): 69 s on 16 vCPUs (Intel Xeon).", "r²SCAN single point with independent-particle optics (6 atoms, 128 k-points, 85 bands, k·p interpolation between the k-points): 36 s on 4 vCPUs (Intel Xeon).", "Together these used 3.5 vCPU-hours."]}}